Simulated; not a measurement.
{"formula": "CoFeF4", "space_group": "Pnc2", "property": "a calculation that gave no result", "of": {"calculation": "magnetocrystalline anisotropy", "settings": {"functional": "r2SCAN", "self-consistent": false}}, "method": {"name": "magnetocrystalline anisotropy, for the crystal as relaxed in r²SCAN+U (U = 2.3 eV on Co and 2.5 eV on Fe)", "program": "dft"}, "notes": ["The remaining notes are on the crystal's structure and ground state.", "In our tests on five chlorides and bromides, the gap in r²SCAN with a U was up to 1.5 eV too narrow. We have tested no fluoride, whose gap may be several eV too narrow.", "r²SCAN+U can choose the wrong magnetic order, or give one to a crystal that really has none."], "structure": {"cell": {"a": 5.374, "b": 4.664, "c": 5.694}, "sites": [["Co", "2a", 0, 0, 0], ["Fe", "2b", 0.5, 0, 0.3009], ["F", "4c", 0.1635, 0.2331, 0.2651], ["F", "4c", 0.329, 0.7258, 0.5271]], "relaxed_in": "r²SCAN+U (U = 2.3 eV on Co and 2.5 eV on Fe)", "starting_structure": "a calculated one from the Alexandria database"}, "ground_state": {"method": "r²SCAN+U", "program": "dft", "energy_above_hull_meV_per_atom": 21, "magnetic_order": "antiferromagnetic"}, "notes_on_the_results": {"notes": ["The anisotropy is not settled, since the spins' response to spin–orbit coupling comes out unstable. An unstable response may be the method's fault, or the calculated collinear order may be no minimum.", "The remaining notes are on the crystal's structure and ground state.", "Another structure of this formula, one built by analogy with a form of NaMnF₄, in space group P2_1/c, lies 20 meV per atom below the crystal."]}, "run_times": {"this_calculation": ["r²SCAN single point with force-theorem magnetic anisotropy, stopped by an error, 3 runs (12 atoms, 90 k-points, spin-polarised): 1.7 to 2.3 min each on 16 vCPUs, summing to 6.0 min."]}}